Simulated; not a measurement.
{"series": "CH3N(CH3)CHC(CH2)O* → CH3N(CH2)CHC(CH2)O* + H*, on the clean faces of conductors", "what_changes": "the face", "about": "These values are gathered from the members' own records, and the series may have further members that aren't given here. A pair of members is compared in the methods that have both. The methods disagree on it if two put it in opposite orders, each by more than any stated margin, and it's otherwise too close to tell if one is within that margin. Signs are counted likewise. A percentage is null where the mean size is within the margin. Agreement between methods doesn't show that they're right.", "quantities": [{"quantity": "the reaction's energy, in eV", "methods_and_checks": ["Plane-wave PAW DFT. rev-vdW-DF2 made the structures and vibrations, from starts that learned potentials proposed, and r²SCAN+rVV10, optB88-vdW and RPBE are single points on those structures. optB88-vdW is close kin to rev-vdW-DF2, so their agreement shows little, and RPBE has no dispersion, so it binds large fragments too weakly. A star marks what is adsorbed. Each fragment is alone in its cell on a clean face, where a film that grows is crowded and rough. Energies are electronic, with no zero-point energy unless they say so. Against 9 binding energies of H, O and small molecules on Ru, Rh and Ir, derived from measurements, the mean absolute error was 0.33 eV (29% of the mean size) in rev-vdW-DF2, 0.49 (43%) in r²SCAN+rVV10, 0.33 (29%) in optB88-vdW and 0.29 (25%) in RPBE. In rev-vdW-DF2, all of them were too strong. RPBE's error is mostly that of NH₃ and two alkanes, which it binds too weakly or not at all. In rev-vdW-DF2, 7 differences between them of over 0.2 eV (0.61 on average) were 25% off, and 100% had the right sign. So rev-vdW-DF2 missed our pass mark (0.2 eV and 25%, with differences under 50% off and 85% right in sign). Trends between faces are barely tested. No measured case had a halogen, a precursor or a large ligand, or was on Mo or a compound."], "members": [{"member": "Cu(111)", "rev-vdW-DF2": 0.46, "r²SCAN+rVV10": 0.31, "optB88-vdW": 0.51, "RPBE": 0.69}, {"member": "NiSi(010)", "rev-vdW-DF2": -0.36, "r²SCAN+rVV10": -0.48, "optB88-vdW": -0.36, "RPBE": -0.38}, {"member": "δ-Ni₂Si(100)", "rev-vdW-DF2": 0.37, "r²SCAN+rVV10": 0.37, "optB88-vdW": 0.41, "RPBE": 0.46}], "agreement": {"margin": 0.05, "all methods but RPBE": {"on_each_member's_sign": {"agree": 3, "disagree": 0}, "on_each_pair's_order": {"agree": 2, "disagree": 1}}, "all methods": {"on_each_member's_sign": {"agree": 3, "disagree": 0}, "on_each_pair's_order": {"agree": 2, "disagree": 1}}, "r²SCAN+rVV10 against rev-vdW-DF2": {"on_each_member's_sign": {"agree": 3, "disagree": 0}, "on_each_pair's_order": {"agree": 2, "disagree": 1}, "mean_difference": -0.09, "mean_absolute_difference_as_percent_of_the_mean_size": 22.7, "mean_absolute_difference_in_changes_between_members_as_percent_of_their_mean_size": 18.3}, "optB88-vdW against rev-vdW-DF2": {"on_each_member's_sign": {"agree": 3, "disagree": 0}, "on_each_pair's_order": {"agree": 3, "disagree": 0}, "mean_difference": 0.03, "mean_absolute_difference_as_percent_of_the_mean_size": 7.6, "mean_absolute_difference_in_changes_between_members_as_percent_of_their_mean_size": 6.1}, "RPBE against rev-vdW-DF2": {"on_each_member's_sign": {"agree": 3, "disagree": 0}, "on_each_pair's_order": {"agree": 3, "disagree": 0}, "mean_difference": 0.1, "mean_absolute_difference_as_percent_of_the_mean_size": 28.6, "mean_absolute_difference_in_changes_between_members_as_percent_of_their_mean_size": 30.5}}}, {"quantity": "the barrier, as the rise from the reactants to the highest of them, the top and the products, in eV", "methods_and_checks": ["Plane-wave PAW DFT. rev-vdW-DF2 made the structures and vibrations, from starts that learned potentials proposed, and r²SCAN+rVV10, optB88-vdW and RPBE are single points on those structures. optB88-vdW is close kin to rev-vdW-DF2, so their agreement shows little, and RPBE has no dispersion, so it binds large fragments too weakly. A star marks what is adsorbed. Each fragment is alone in its cell on a clean face, where a film that grows is crowded and rough. Energies are electronic, with no zero-point energy unless they say so. Against 15 barriers of small molecules on Ru, Rh, Ir and NiAl, derived from measurements (three are those of functionals that match molecular beams, one of them RPBE), the mean absolute error was 0.41 eV (46% of the mean size) in rev-vdW-DF2, 0.50 (55%) in r²SCAN+rVV10, 0.35 (39%) in optB88-vdW and 0.16 (18%) in RPBE. On average rev-vdW-DF2 put the 7 from the gas 0.56 eV (77%) too low, the 5 splittings on the surface 0.29 eV (31%) too low and the 3 recombinations 0.28 eV (22%) too high. In rev-vdW-DF2, 29 differences between them of over 0.2 eV (0.87 on average) were 58% off, and 86% had the right sign. So rev-vdW-DF2 missed our pass mark (0.2 eV and 25%, with differences under 50% off and 85% right in sign). RPBE met it. Trends between faces are barely tested. No measured case had a halogen, a precursor or a large ligand, or was on Mo or a silicide."], "members": [{"member": "Cu(111)", "rev-vdW-DF2": 0.79, "r²SCAN+rVV10": 0.73, "optB88-vdW": 0.84, "RPBE": 0.93}, {"member": "NiSi(010)", "r²SCAN+rVV10": 1.34, "RPBE": 1.17}, {"member": "δ-Ni₂Si(100)", "rev-vdW-DF2": 1.01, "r²SCAN+rVV10": 0.99, "optB88-vdW": 1.08, "RPBE": 1.12}]}]}